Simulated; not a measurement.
{"material": "Cu(111) on CaCO₃(10−14) (calcite structure)", "family": "metal films on oxides and halides", "design": {"metal": "Cu(111)", "substrate": "CaCO3(10-14)"}, "interface": "Cu(111) on CaCO₃(10−14) (calcite structure)", "metal_structure": "fcc", "model": "A clean film on a clean face, at 0 K. It is strained to a common cell with at least six of its atoms to a layer, and never to a smaller one or a multiple of that, even where the two lattices match, so it usually meets the face at many different sites. The work of adhesion is the work to part them, or twice the metal's surface energy if that is less. The contact angle follows from it by the Young–Dupré equation.", "method": "r²SCAN+rVV10 with PAW at 450 eV, in the DFT code. The learned potential PET-MAD searched for the face's reconstruction and the film's placing, and DFT relaxed the lowest that it found, with the ceramic's lower half held and the film's outer layers rigid. There is no dipole correction. Each material's crystal and surface energy, and an insulator's band edges, were calculated once beforehand, and aren't among this design's timed runs.", "check_against_measurements": {"summary": "The work of adhesion was compared with published wetting, mostly read at second hand (Harding 1970, Ogino 1973, Li 1992, Gladkikh 2015, and others). Nearly all is of liquid drops, whose works were divided by 0.78, the median ratio of the liquids' measured tensions to the calculated surface energies. On 46 pairs, changes were 0.73 J/m² off, against 0.84 for predicting none, but changes of substrate alone were no better than predicting none, and Fe, Co and Ni on silica came out about 1 J/m² too low. So the least change is supported only for a change of metal. A single contact angle, fitted to all pairs, does better, at 0.60. Pairs that reacted in the laboratory were left out, though some are allowed here, such as Ti on MgO. The angle was not scored, and the height and the barrier are unchecked. Three pairs that were found later, on Y₂O₃ and BaTiO₃, were missed by 0.4 to 0.6 J/m², and leave those figures nearly as they are. Only 16 of the listed crystals were compared, so the rest are unchecked, as are films of Sb, Bi and compounds.", "properties": {"work of adhesion": {"bar": "missed, with an error in a change of 0.73 J/m² where at most 0.45 was allowed, and 73% of signs right where 80% were needed", "least_change_taken_as_resolved": "0.8 J/m²"}}, "failed": {"a work of adhesion's change between two substrates": "an error in a change of 0.68 J/m², against a bar of 0.45 and 0.60 for predicting no change"}}, "work_of_adhesion_J_per_m2": 0.59, "work_to_part_J_per_m2": 0.59, "work_to_part_before_sides_relax_J_per_m2": 0.69, "work_to_part_by_PET_MAD_J_per_m2": 0.38, "given_back_as_sides_relax_J_per_m2": {"film": 0.05, "ceramic": 0.06}, "contact_angle_degrees": 133, "metal_surface_energy_J_per_m2": 1.85, "ceramic_surface_energy_mean_of_both_faces_J_per_m2": 0.64, "first_layer_above_highest_ceramic_atom_angstrom": 2.19, "first_layer_to_nearest_ceramic_atom": {"Cu–O": {"least_angstrom": 2.21, "mean_angstrom": 2.87, "film_atoms": 22, "film_atoms_near_the_least": 6, "near_means_within_angstrom": 0.35}, "Cu–Ca": {"least_angstrom": 3.08, "mean_angstrom": 3.5, "film_atoms": 22, "film_atoms_near_the_least": 8, "near_means_within_angstrom": 0.35}, "Cu–C": {"least_angstrom": 3.04, "mean_angstrom": 3.51, "film_atoms": 22, "film_atoms_near_the_least": 11, "near_means_within_angstrom": 0.35}}, "in_the_top_angstrom_of_a_cell_of_the_bare_face": "4 O, 2 C and 2 Ca", "area_angstrom2": 120.4, "film_principal_strains": [0.0257, -0.0281], "angle_as_laid_between_film_shortest_in_plane_bond_and_face_shortest_repeat_degrees": 0.0, "k_mesh": [5, 1, 1], "electron_barrier_with_HSE06_edges_eV": 3.67, "ceramic_HSE06_gap_on_its_mesh_eV": 7.19, "barrier_range_over_the_middle_atoms_eV": 0.34, "barrier_definition": "The bulk's HSE06 conduction edge, lined up on the electrostatic potential at the slab's middle atoms, less the slab's r²SCAN+rVV10 Fermi level. The range is the span of those atoms' line-ups. That span is between single sites of a thin, relaxed slab, and isn't the mean's error. In 173 test designs the innermost atoms alone moved the mean by at most about 0.25 eV.", "bulk_HSE06_and_r2SCAN_edges_seconds_on_16_CPUs": 52, "crystals": ["CaCO₃ is indexed in R-3c, with a = 4.994 Å, c = 16.799 Å, as DFT relaxed it. It started from the Crystallography Open Database's entry 9000965, which PET-MAD relaxed first."], "structure_relaxed_by_PET_MAD": {"cell_angstrom": [[-2.635, 4.242, 0.0], [-20.482, -12.725, 0.0], [0.0, 0.0, 26.888]], "elements": ["O", "O", "O", "O", "O", "O", "Ca", "Ca", "Ca", "C", "C", "C", "C", "C", "C", "O", "O", "O", "Ca", "Ca", "Ca", "O", "O", "O", "O", "O", "O", "O", "O", "O", "O", "O", "O", "O", "O", "O", "Ca", "Ca", "Ca", "C", "C", "C", "C", "C", "C", "O", "O", "O", "Ca", "Ca", "Ca", "O", "O", "O", "O", "O", "O", "O", "O", "O", "O", "O", "O", "O", "O", "O", "Ca", "Ca", "Ca", "C", "C", "C", "C", "C", "C", "O", "O", "O", "Ca", "Ca", "Ca", "O", "O", "O", "O", "O", "O", "O", "O", "O", "Cu", "Cu", "Cu", "Cu", "Cu", "Cu", "Cu", "Cu", "Cu", "Cu", "Cu", "Cu", "Cu", "Cu", "Cu", "Cu", "Cu", "Cu", "Cu", "Cu", "Cu", "Cu", "Cu", "Cu", "Cu", "Cu", "Cu", "Cu", "Cu", "Cu", "Cu", "Cu", "Cu", "Cu", "Cu", "Cu", "Cu", "Cu", "Cu", "Cu", "Cu", "Cu", "Cu", "Cu", "Cu", "Cu", "Cu", "Cu", "Cu", "Cu", "Cu", "Cu", "Cu", "Cu", "Cu", "Cu", "Cu", "Cu", "Cu", "Cu", "Cu", "Cu", "Cu", "Cu", "Cu", "Cu", "Cu", "Cu", "Cu", "Cu", "Cu", "Cu", "Cu", "Cu", "Cu", "Cu", "Cu", "Cu", "Cu", "Cu", "Cu", "Cu", "Cu", "Cu", "Cu", "Cu", "Cu", "Cu"], "positions_angstrom": [[-5.65, 0.371, 5.501], [-12.478, -3.87, 5.501], [-19.305, -8.112, 5.501], [-1.394, 1.133, 5.5], [-8.222, -3.108, 5.5], [-15.049, -7.35, 5.5], [-7.685, 1.088, 6.257], [-14.512, -3.153, 6.257], [-21.339, -7.395, 6.257], [-7.999, -2.065, 6.18], [-14.826, -6.307, 6.18], [-21.653, -10.549, 6.18], [-4.616, 0.108, 6.18], [-11.444, -4.134, 6.18], [-18.271, -8.376, 6.18], [-8.759, -1.017, 6.097], [-15.586, -5.259, 6.097], [-22.414, -9.5, 6.097], [-1.65, -1.008, 6.256], [-8.478, -5.25, 6.256], [-15.305, -9.492, 6.256], [-4.014, -1.039, 6.095], [-10.842, -5.281, 6.095], [-17.669, -9.523, 6.095], [-6.969, -2.014, 6.98], [-13.797, -6.256, 6.98], [-20.624, -10.497, 6.98], [-4.112, 1.007, 6.979], [-10.939, -3.235, 6.979], [-17.767, -7.477, 6.979], [-1.645, -0.264, 8.45], [-8.472, -4.506, 8.45], [-15.3, -8.748, 8.45], [-7.016, 0.762, 8.451], [-13.843, -3.479, 8.451], [-20.671, -7.721, 8.451], [-3.653, 0.67, 9.227], [-10.48, -3.572, 9.227], [-17.308, -7.813, 9.227], [-4.042, -2.511, 9.227], [-10.869, -6.753, 9.227], [-17.697, -10.995, 9.227], [-0.628, -0.39, 9.227], [-7.456, -4.632, 9.227], [-14.283, -8.874, 9.227], [-4.721, -1.419, 9.227], [-11.548, -5.661, 9.227], [-18.376, -9.902, 9.227], [-7.066, -1.451, 9.227], [-13.894, -5.692, 9.227], [-20.721, -9.934, 9.227], [-2.585, 2.759, 9.227], [-9.412, -1.483, 9.227], [-16.24, -5.724, 9.227], [-5.684, 1.589, 10.034], [-12.503, -2.639, 10.031], [-19.322, -6.875, 10.018], [-7.156, -3.69, 10.055], [-13.944, -7.913, 10.016], [-20.781, -12.154, 10.019], [-7.255, -0.972, 11.53], [-14.016, -5.152, 11.458], [-20.781, -9.157, 11.523], [-3.03, 0.289, 11.519], [-10.36, -3.966, 11.504], [-16.624, -8.138, 11.524], [-6.503, -4.13, 12.291], [-13.305, -8.25, 12.238], [-20.207, -12.532, 12.249], [-2.74, 1.317, 12.23], [-9.69, -3.285, 12.355], [-16.316, -7.16, 12.295], [-6.187, -0.978, 12.246], [-13.067, -5.129, 12.315], [-19.729, -9.334, 12.234], [-3.475, 2.369, 12.171], [-10.03, -2.084, 12.625], [-17.041, -6.099, 12.322], [-5.771, 2.319, 12.267], [-12.485, -1.93, 12.286], [-19.395, -6.133, 12.247], [-5.458, -2.034, 12.273], [-12.261, -6.119, 12.432], [-19.124, -10.468, 12.222], [-1.702, 1.314, 12.989], [-8.702, -3.877, 12.937], [-15.26, -7.237, 13.035], [-5.859, 0.064, 12.916], [-12.965, -4.089, 13.076], [-19.253, -8.367, 12.938], [-17.497, -6.362, 15.256], [-18.805, -4.288, 15.245], [-20.048, -6.376, 15.31], [-21.315, -8.525, 15.263], [-21.384, -4.267, 15.032], [-22.587, -6.421, 15.282], [-23.819, -8.56, 15.289], [-25.118, -10.622, 15.283], [-25.139, -6.441, 15.062], [-26.433, -8.538, 15.269], [-27.703, -10.616, 15.27], [-28.984, -12.702, 15.303], [-29.013, -8.484, 15.068], [-30.3, -10.579, 15.27], [-31.6, -12.661, 15.136], [-32.842, -14.806, 15.365], [-32.921, -10.532, 15.203], [-34.162, -12.717, 15.281], [-35.384, -14.887, 15.227], [-16.159, -4.284, 15.328], [-36.706, -12.743, 15.128], [-17.536, -2.186, 15.083], [-16.148, -5.769, 17.277], [-17.485, -3.616, 17.28], [-18.734, -5.734, 17.308], [-19.986, -7.882, 17.266], [-20.089, -3.632, 17.237], [-21.329, -5.728, 17.29], [-22.568, -7.867, 17.314], [-23.805, -10.02, 17.274], [-23.912, -5.763, 17.258], [-25.147, -7.872, 17.274], [-26.41, -9.989, 17.306], [-27.652, -12.114, 17.271], [-27.751, -7.885, 17.259], [-29.002, -9.979, 17.275], [-30.29, -12.091, 17.28], [-31.521, -14.197, 17.291], [-31.598, -9.977, 17.287], [-32.851, -12.086, 17.256], [-34.148, -14.201, 17.316], [-35.356, -16.341, 17.278], [-35.46, -12.102, 17.296], [-36.73, -14.228, 17.198], [-14.863, -5.107, 19.332], [-16.181, -2.986, 19.332], [-17.444, -5.107, 19.332], [-18.707, -7.228, 19.332], [-18.761, -2.986, 19.332], [-20.024, -5.107, 19.332], [-21.288, -7.228, 19.332], [-22.551, -9.348, 19.332], [-22.605, -5.107, 19.332], [-23.868, -7.228, 19.332], [-25.131, -9.348, 19.332], [-26.394, -11.469, 19.332], [-26.449, -7.228, 19.332], [-27.712, -9.348, 19.332], [-28.975, -11.469, 19.332], [-30.238, -13.59, 19.332], [-30.293, -9.348, 19.332], [-31.556, -11.469, 19.332], [-32.819, -13.59, 19.332], [-34.082, -15.711, 19.332], [-34.137, -11.469, 19.332], [-35.4, -13.59, 19.332], [-17.426, -6.521, 21.388], [-18.743, -4.4, 21.388], [-20.006, -6.521, 21.388], [-21.269, -8.642, 21.388], [-21.324, -4.4, 21.388], [-22.587, -6.521, 21.388], [-23.85, -8.642, 21.388], [-25.113, -10.762, 21.388], [-25.168, -6.521, 21.388], [-26.431, -8.642, 21.388], [-27.694, -10.762, 21.388], [-28.957, -12.883, 21.388], [-29.012, -8.642, 21.388], [-30.275, -10.762, 21.388], [-31.538, -12.883, 21.388], [-32.801, -15.004, 21.388], [-32.855, -10.762, 21.388], [-34.118, -12.883, 21.388], [-35.382, -15.004, 21.388], [-16.163, -4.4, 21.388], [-36.699, -12.883, 21.388], [-17.48, -2.279, 21.388]]}, "structure_relaxed_by_DFT": {"cell_angstrom": [[-2.635, 4.242, 0.0], [-20.482, -12.725, 0.0], [0.0, 0.0, 26.888]], "elements": ["O", "O", "O", "O", "O", "O", "Ca", "Ca", "Ca", "C", "C", "C", "C", "C", "C", "O", "O", "O", "Ca", "Ca", "Ca", "O", "O", "O", "O", "O", "O", "O", "O", "O", "O", "O", "O", "O", "O", "O", "Ca", "Ca", "Ca", "C", "C", "C", "C", "C", "C", "O", "O", "O", "Ca", "Ca", "Ca", "O", "O", "O", "O", "O", "O", "O", "O", "O", "O", "O", "O", "O", "O", "O", "Ca", "Ca", "Ca", "C", "C", "C", "C", "C", "C", "O", "O", "O", "Ca", "Ca", "Ca", "O", "O", "O", "O", "O", "O", "O", "O", "O", "Cu", "Cu", "Cu", "Cu", "Cu", "Cu", "Cu", "Cu", "Cu", "Cu", "Cu", "Cu", "Cu", "Cu", "Cu", "Cu", "Cu", "Cu", "Cu", "Cu", "Cu", "Cu", "Cu", "Cu", "Cu", "Cu", "Cu", "Cu", "Cu", "Cu", "Cu", "Cu", "Cu", "Cu", "Cu", "Cu", "Cu", "Cu", "Cu", "Cu", "Cu", "Cu", "Cu", "Cu", "Cu", "Cu", "Cu", "Cu", "Cu", "Cu", "Cu", "Cu", "Cu", "Cu", "Cu", "Cu", "Cu", "Cu", "Cu", "Cu", "Cu", "Cu", "Cu", "Cu", "Cu", "Cu", "Cu", "Cu", "Cu", "Cu", "Cu", "Cu", "Cu", "Cu", "Cu", "Cu", "Cu", "Cu", "Cu", "Cu", "Cu", "Cu", "Cu", "Cu", "Cu", "Cu", "Cu", "Cu"], "positions_angstrom": [[-5.65, 0.371, 5.501], [-12.478, -3.87, 5.501], [-19.305, -8.112, 5.501], [-1.394, 1.133, 5.5], [-8.222, -3.108, 5.5], [-15.049, -7.35, 5.5], [-7.685, 1.088, 6.257], [-14.512, -3.153, 6.257], [-21.339, -7.395, 6.257], [-7.999, -2.065, 6.18], [-14.826, -6.307, 6.18], [-21.653, -10.549, 6.18], [-4.616, 0.108, 6.18], [-11.444, -4.134, 6.18], [-18.271, -8.376, 6.18], [-8.759, -1.017, 6.097], [-15.586, -5.259, 6.097], [-22.414, -9.5, 6.097], [-1.65, -1.008, 6.256], [-8.478, -5.25, 6.256], [-15.305, -9.492, 6.256], [-4.014, -1.039, 6.095], [-10.842, -5.281, 6.095], [-17.669, -9.523, 6.095], [-6.969, -2.014, 6.98], [-13.797, -6.256, 6.98], [-20.624, -10.497, 6.98], [-4.112, 1.007, 6.979], [-10.939, -3.235, 6.979], [-17.767, -7.477, 6.979], [-1.645, -0.264, 8.45], [-8.472, -4.506, 8.45], [-15.3, -8.748, 8.45], [-7.016, 0.762, 8.451], [-13.843, -3.479, 8.451], [-20.671, -7.721, 8.451], [-3.653, 0.67, 9.227], [-10.48, -3.572, 9.227], [-17.308, -7.813, 9.227], [-4.042, -2.511, 9.227], [-10.869, -6.753, 9.227], [-17.697, -10.995, 9.227], [-0.628, -0.39, 9.227], [-7.456, -4.632, 9.227], [-14.283, -8.874, 9.227], [-4.721, -1.419, 9.227], [-11.548, -5.661, 9.227], [-18.376, -9.902, 9.227], [-7.066, -1.451, 9.227], [-13.894, -5.692, 9.227], [-20.721, -9.934, 9.227], [-2.585, 2.759, 9.227], [-9.412, -1.483, 9.227], [-16.24, -5.724, 9.227], [-5.673, 1.593, 10.018], [-12.494, -2.64, 10.017], [-19.312, -6.872, 10.003], [-7.142, -3.68, 10.036], [-13.939, -7.908, 10.007], [-20.772, -12.149, 10.005], [-7.202, -0.931, 11.49], [-13.996, -5.108, 11.445], [-20.768, -9.137, 11.467], [-3.004, 0.276, 11.472], [-10.257, -4.013, 11.452], [-16.639, -8.169, 11.471], [-6.46, -4.117, 12.265], [-13.298, -8.266, 12.234], [-20.174, -12.53, 12.235], [-2.695, 1.32, 12.16], [-9.626, -3.23, 12.255], [-16.316, -7.179, 12.228], [-6.124, -0.952, 12.2], [-13.005, -5.126, 12.262], [-19.715, -9.321, 12.185], [-3.433, 2.373, 12.081], [-10.041, -2.03, 12.423], [-17.031, -6.109, 12.231], [-5.728, 2.328, 12.25], [-12.468, -1.934, 12.27], [-19.387, -6.137, 12.228], [-5.413, -2.023, 12.223], [-12.232, -6.15, 12.324], [-19.107, -10.454, 12.156], [-1.657, 1.323, 12.914], [-8.622, -3.715, 12.897], [-15.274, -7.268, 12.981], [-5.785, 0.081, 12.875], [-12.83, -4.109, 13.036], [-19.263, -8.364, 12.917], [-17.481, -6.36, 15.249], [-18.786, -4.282, 15.228], [-20.034, -6.372, 15.295], [-21.308, -8.513, 15.26], [-21.366, -4.268, 15.059], [-22.589, -6.414, 15.271], [-23.831, -8.543, 15.267], [-25.124, -10.614, 15.278], [-25.155, -6.417, 15.096], [-26.44, -8.529, 15.265], [-27.706, -10.619, 15.248], [-28.984, -12.711, 15.299], [-29.02, -8.488, 15.082], [-30.307, -10.588, 15.272], [-31.598, -12.675, 15.132], [-32.836, -14.807, 15.344], [-32.92, -10.544, 15.228], [-34.163, -12.72, 15.264], [-35.387, -14.883, 15.225], [-16.158, -4.271, 15.315], [-36.716, -12.739, 15.126], [-17.531, -2.166, 15.112], [-16.151, -5.764, 17.261], [-17.486, -3.619, 17.261], [-18.736, -5.736, 17.288], [-19.986, -7.879, 17.252], [-20.081, -3.631, 17.224], [-21.326, -5.732, 17.267], [-22.576, -7.868, 17.293], [-23.813, -10.011, 17.26], [-23.908, -5.759, 17.248], [-25.149, -7.869, 17.254], [-26.42, -9.987, 17.287], [-27.656, -12.113, 17.258], [-27.753, -7.878, 17.248], [-28.998, -9.98, 17.251], [-30.294, -12.094, 17.264], [-31.529, -14.2, 17.28], [-31.597, -9.975, 17.28], [-32.851, -12.09, 17.242], [-34.145, -14.207, 17.291], [-35.353, -16.348, 17.265], [-35.457, -12.103, 17.271], [-36.716, -14.232, 17.199], [-14.866, -5.096, 19.3], [-16.184, -2.975, 19.3], [-17.447, -5.096, 19.3], [-18.71, -7.216, 19.3], [-18.765, -2.975, 19.3], [-20.028, -5.096, 19.3], [-21.291, -7.216, 19.3], [-22.554, -9.337, 19.3], [-22.609, -5.096, 19.3], [-23.872, -7.216, 19.3], [-25.135, -9.337, 19.3], [-26.398, -11.458, 19.3], [-26.452, -7.216, 19.3], [-27.716, -9.337, 19.3], [-28.979, -11.458, 19.3], [-30.242, -13.579, 19.3], [-30.296, -9.337, 19.3], [-31.559, -11.458, 19.3], [-32.822, -13.579, 19.3], [-34.086, -15.7, 19.3], [-34.14, -11.458, 19.3], [-35.403, -13.579, 19.3], [-17.429, -6.51, 21.356], [-18.747, -4.389, 21.356], [-20.01, -6.51, 21.356], [-21.273, -8.63, 21.356], [-21.327, -4.389, 21.356], [-22.59, -6.51, 21.356], [-23.854, -8.63, 21.356], [-25.117, -10.751, 21.356], [-25.171, -6.51, 21.356], [-26.434, -8.63, 21.356], [-27.697, -10.751, 21.356], [-28.96, -12.872, 21.356], [-29.015, -8.63, 21.356], [-30.278, -10.751, 21.356], [-31.541, -12.872, 21.356], [-32.804, -14.993, 21.356], [-32.859, -10.751, 21.356], [-34.122, -12.872, 21.356], [-35.385, -14.993, 21.356], [-16.166, -4.389, 21.356], [-36.703, -12.872, 21.356], [-17.484, -2.268, 21.356]]}, "run_times": ["search of a film's placings with PET-MAD (178 atoms): 168 s on 16 vCPUs (AMD EPYC).", "r²SCAN+rVV10 relaxation of a slab, 5 runs (88 to 178 atoms): 43 to 767 s each on 16 vCPUs (AMD EPYC).", "r²SCAN+rVV10 levels of a slab (178 atoms): 146 s on 16 vCPUs (Intel Xeon)."]}